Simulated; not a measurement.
{"material": "Cmcm CaAg(111) on Pnnm CuSe₂(010)", "family": "joints between two conductors", "design": {"substrate": "CuSe2", "film": "CaAg", "fit": 1}, "method": "Our DFT code. r²SCAN+rVV10 with PAW at 480 eV and a dipole correction, on two stoichiometric slabs that meet at one interface, in vacuum. Each slab is about 12 Å thick. The learned potential PET-MAD, with D3, thins the strained film, relaxes each slab's far face, and searches the placings of a few stored endings. It moves a magnetic metal, and some other magnets, only as a whole, and those thin as a usual metal does. For up to three pairs of endings, DFT then relaxes up to 6 Å on each side of the interface, with the rest of the film rigid, and the same atoms of each slab alone. The values are those of the pair with the highest work of separation less the cost of its two cuts, which is the potential's less what the bare slabs gain in DFT. The crystals were relaxed once beforehand in VASP's r²SCAN+rVV10, and PET-MAD ranked their faces.", "check_against_measurements": {"summary": "The works were compared with published values for 30 pairs. The 6 pairs of solid elements, whose values rest on estimated surface energies, were 0.27 J/m² off (root mean square), but the 24 of a metal on a carbide, nitride or boride, mostly measured as liquid drops and then raised by 28% (the median by which the solid metals' calculated surface energies exceed their liquids' measured surface tensions), were 1.3 J/m² too high on average, and their differences hardly beat predicting none (1.15 against 1.26 J/m²). The work functions of 41 faces, nearly all of elements, were 0.31 eV off, and 0.11 eV too low on average. Works between other compounds, and the distance, are unchecked. About a fifth of the library was added after this comparison: most of its magnets, ordered alloys and semimetals, every crystal of over 24 atoms, and those with Pr, Nd or a noble gas.", "properties": {"work of separation": {"bar": "missed, with an error in a change of 1.18 J/m², against a bar of 0.45 and 1.44 for predicting no change", "least_change_taken_as_resolved": "1.45 J/m²"}, "contact potential": {"bar": "missed, with an error in a change of 0.41 eV, against a bar of 0.30 and 0.82 for predicting no change", "least_change_taken_as_resolved": "0.45 eV"}}}, "no_result": "In the learned potential PET-MAD the two crystals' atoms mix at once, so the search found no abrupt interface."}